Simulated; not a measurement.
{"formula": "Ba3Fe2TiO9", "space_group": "P-3m1", "property": "relaxed structure and formation energy", "method": {"name": "r²SCAN+U (U = 2.5 eV on Fe and 1.4 eV on Ti)", "program": "dft", "known_error": "On oxides and halides with a U in our tests, it missed measured formation enthalpies by 0.03 eV per atom and volumes by 1% on average. Its competing phases and elements may have used any of our builds. Put on one zero, their energies agreed within 0.13 meV per atom in nine of ten, but about one magnetic run in fifty ended in another state."}, "notes": ["A learned potential took the relaxation's first steps, and DFT finished it. No distortion of lower symmetry was looked for, except any that an order of spins or orbitals brings, so the crystal may be unstable against one.", "The hull is built from a list of measured and predicted phases of these elements, in the same method. Most of those were relaxed by a learned potential and then loosely by DFT, which in a few left the potential's cell as it was.", "The energies of the metals with a U, and of O₂, F₂ and Cl₂, each have a shift that is fitted to measured formation enthalpies.", "The states at the Fermi level are averaged over about 0.1 eV.", "A label such as Ba1 counts that element's sites, in the structure's order.", "The formation energy is relative to bcc Ba, Fe's fitted energy, Ti's fitted energy and O₂'s fitted energy.", "r²SCAN+U can choose the wrong magnetic order, or give one to a crystal that really has none."], "caution": "Some of these results are doubtful; see the notes after them.", "values": {"formation_energy_eV_per_atom": -2.562, "energy_above_hull_meV_per_atom": 51, "band_gap_eV": 0.0, "states_at_fermi_level_per_eV_per_atom": 0.17, "unenhanced_sommerfeld_coefficient_mJ_per_K2_per_mol_of_atoms": 0.41, "density_g_per_cm3": 6.3, "volume_Å3_per_atom": 12.57, "magnetic_order": "ferromagnetic", "kind_of_order_is_decided_in_this_method": true, "net_moment_μB_per_formula_unit": 8.1, "dimensions_of_bonding": 3, "is_polar": false, "nearest_neighbours_Å": {"Fe–O": 1.98, "Ti–O": 1.99, "Ba–O": 2.8}, "neighbours": {"Ba1": "12 O at 2.81 Å [BaO₁₂ cuboctahedron]", "Ba2": "12 O (3 at 2.80, 6 at 2.81 and 3 at 2.82 Å) [BaO₁₂ cuboctahedron]", "Fe": "6 O (3 at 1.98 and 3 at 1.99 Å) [FeO₆ octahedron]", "Ti": "6 O at 1.99 Å [TiO₆ octahedron]", "O1": "2 Fe at 1.99 Å (180° apart) and 4 Ba (2 at 2.80 and 2 at 2.81 Å)", "O2": "1 Fe at 1.98 Å, 1 Ti at 1.99 Å (Fe–O–Ti 180°) and 4 Ba (3 at 2.81 and 1 at 2.82 Å)"}, "shortest_distances_of_other_pairs_Å": {"Ba–Fe": 3.44, "Ba–Ti": 3.44, "Ba–Ba": 3.97, "Fe–Ti": 3.97, "Fe–Fe": 3.99}, "lowest_mixture_of_other_formulas": [{"formula": "Ba2FeTiO6", "space_group": "R3m", "share_of_atoms": 0.667, "formation_energy_eV_per_atom": -2.817, "structure_is_from": "our own calculations"}, {"formula": "BaFeO3", "space_group": "R3m", "share_of_atoms": 0.333, "formation_energy_eV_per_atom": -2.208}], "energy_above_that_mixture_meV_per_atom": 51}, "structure": {"cell": {"a": 5.623, "c": 6.883}, "sites": [["Ba", "1a", 0, 0, 0], ["Ba", "2d", "1/3", "2/3", 0.3316], ["Fe", "2d", "1/3", "2/3", 0.8318], ["Ti", "1b", 0, 0, 0.5], ["O", "3e", 0.5, 0, 0], ["O", "6i", 0.1666, 0.8334, 0.6666]], "relaxed_in": "r²SCAN+U (U = 2.5 eV on Fe and 1.4 eV on Ti)", "before_relaxation": {"source": "a calculated one from the Alexandria database", "space_group": "P-3m1", "cell": {"a": 5.712, "c": 7.013}, "sites": [["Ba", "1a", 0, 0, 0], ["Ba", "2d", "1/3", "2/3", 0.3317], ["Fe", "2d", "1/3", "2/3", 0.832], ["Ti", "1b", 0, 0, 0.5], ["O", "3e", 0.5, 0, 0], ["O", "6i", 0.1651, 0.8349, 0.6645]]}}, "notes_on_the_results": {"notes": ["Through its 12 O, Ba1 shares faces with 6 Ba, 6 Fe and 2 Ti, and corners with 12 Ba. Through its 12 O, Ba2 shares faces with 6 Ba, 5 Fe and 3 Ti, and corners with 12 Ba. Through its 6 O, Fe shares faces with 8 Ba, and corners with 3 Fe (Fe–O–Fe 180°) and 3 Ti. Through its 6 O, Ti shares faces with 8 Ba, and corners with 6 Fe.", "Another structure of this formula, one from the Materials Project in space group P6_3mc, lies 41 meV per atom below the crystal. That structure has a formation energy of −2.604 eV per atom and 13.0 Å³ per atom, and is listed with 30 atoms in its primitive cell. On its own mesh of k-points, that structure's gap is 1.0 eV in r²SCAN+U (a full calculation may find another magnetic order, and a gap that differs by about 1 eV).", "Occupations of the d shells' natural orbitals, out of 1 for each spin, with U = 2.5 eV on Fe and 1.4 eV on Ti: Fe, majority 1.00 × 3, 0.90 × 2 and minority 0.28 × 2, 0.15 × 3; Ti, majority 0.30 × 2, 0.19 × 3 and minority 0.26 × 2, 0.19 × 3.", "The electrons with a U may settle in several states, and this is the lowest that a search found in this cell.", "It has no gap, as the valence and conduction bands overlap, by at least 0.33 eV.", "The crystal comes out as a metal with its U, which suits insulators: a U favours moments, and an order of charges or orbitals that would open a gap can be missed."]}, "run_times": {"relaxation_and_ground_state": ["The learned potential PET-OMat, first guess at the structure, which DFT may not use (15 atoms): 9 s on 4 vCPUs (Intel Xeon).", "r²SCAN+U single point, 14 runs (15 atoms): from 12 s (36 k-points, spin-polarised, light settings) to 39 s (5×5×5 k-mesh, spin-polarised, light settings) on 4 vCPUs (Intel Xeon), summing to 6.2 min.", "r²SCAN+U single point, 11 runs (spin-polarised): from 9 s (30 atoms, 75 k-points, light settings) to 59 s (60 atoms, 96 k-points, light settings) on 16 vCPUs, summing to 4.3 min.", "r²SCAN+U search for the lowest filling of the orbitals, 2 runs (15 atoms, 18 k-points, spin-polarised, light settings): 16 to 20 s each on 4 vCPUs (Intel Xeon).", "r²SCAN+U relaxation, 2 runs (spin-polarised, 5 steps): 13 s (15 atoms, 288 k-points) and 25 s (30 atoms, 144 k-points) on 16 vCPUs (AMD EPYC).", "r²SCAN+U single point with band energies, 4 runs (15 atoms, 486 k-points, spin-polarised): from 12 s (bands at 14 k-points) to 36 s (bands at 396 k-points) on 16 vCPUs (AMD EPYC), summing to 94 s.", "Together these used 2.2 vCPU-hours."]}}